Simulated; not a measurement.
{"formula": "MgZr6Rh5", "space_group": "Immm", "property": "plasma frequency and Fermi velocity", "method": {"name": "r²SCAN", "program": "The DFT code and BoltzTraP2 26.3.1", "known_error": "In our tests on 28 metals, its plasma frequencies missed the measured ones by 13% in the median and were mostly too high, most of all in the magnets Fe and FeSn, at 1.7 and 2.6 times the measured."}, "notes": ["BoltzTraP2 interpolated the bands from 1173 irreducible k-points. The sums over the Fermi surface are at 300 K, without spin–orbit coupling. The plasma frequency is Drude's, unscreened. All electrons are taken to have one mean free path λ, which isn't calculated. Correlations that make electrons heavier are left out."], "values": {"plasma_frequency_eV": 3.08, "rms_fermi_velocity_1e5_m_per_s": 3.18, "resistivity_times_mean_free_path_1e-16_ohm_m2": 17.7, "lowest_plasma_frequency_eV": 2.7, "highest_plasma_frequency_eV": 3.26, "resistivity_times_mean_free_path_along_best_axis_1e-16_ohm_m2": 15.7, "resistivity_times_mean_free_path_along_worst_axis_1e-16_ohm_m2": 22.6}, "structure": {"cell": {"a": 4.613, "b": 6.56, "c": 14.496}, "sites": [["Mg", "2a", 0, 0, 0], ["Zr", "4h", 0, 0.2373, 0.5], ["Zr", "8l", 0, 0.25, 0.1721], ["Rh", "2d", 0.5, 0, 0.5], ["Rh", "4i", 0, 0, 0.3316], ["Rh", "4j", 0.5, 0, 0.1393]], "relaxed_in": "r²SCAN", "starting_structure": "a calculated one from the Alexandria database"}, "ground_state": {"method": "r²SCAN", "program": "dft", "energy_above_hull_meV_per_atom": 84, "magnetic_order": "none"}, "notes_on_the_results": {"notes": ["The plasma frequency is 3.26 eV along a, 3.25 along b and 2.70 along c, with a root mean square of 3.08. On their own k-mesh, these sums have 0.66 states per eV and atom at the Fermi level.", "The resistivity times λ is 15.7 × 10⁻¹⁶ Ω m² along a, 16.2 along b and 22.6 along c, with a harmonic mean of 17.7."]}, "run_times": {"this_property": ["r²SCAN single point with band energies, 8 runs (12 atoms, 192 k-points): from 11 s (bands at 65 k-points) to 28 s (bands at 586 k-points) on 16 vCPUs, summing to 2.7 min.", "BoltzTraP2, band interpolation and Boltzmann transport, 4 runs (12 atoms): from 2 s (8 bands, 65 irreducible k-points) to 11 s (9 bands, 1,173 irreducible k-points) on 4 vCPUs (AMD EPYC), summing to 20 s.", "Together these used 45 vCPU-minutes."]}}